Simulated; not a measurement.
{"material": "P6₄22 TaSi₂(10-10) on P-62m Pd₂Si(10-10)", "family": "joints between two conductors", "design": {"substrate": "Pd2Si", "film": "TaSi2", "fit": 1}, "method": "One abrupt interface between two stoichiometric slabs in vacuum, at 0 K, with the film strained to the substrate. Indices are on the axes of each space group's standard setting. Each crystal was relaxed beforehand in r²SCAN+rVV10 in VASP. The learned potential PET-MAD ranked its faces and endings, and with D3 chose the arrangement, and but for magnetic metals and some other magnets set the film's thinning and inner displacements and each slab's far face, which DFT holds as they are. r²SCAN+rVV10 in our DFT code (PAW, 480 eV, dipole correction) relaxed up to 6 Å on each side of the interface, and the same atoms of each slab alone, for up to three pairs of endings. The values are those of the pair with the highest work of separation less the cost of its two cuts, which is the potential's less what the bare slabs gain in DFT.", "check_against_measurements": {"summary": "The works were compared with published values for 30 pairs. The 6 pairs of solid elements, whose values rest on estimated surface energies, were 0.27 J/m² off (root mean square), but the 24 of a metal on a carbide, nitride or boride, mostly measured as liquid drops and then raised by 28% (the median by which the solid metals' calculated surface energies exceed their liquids' measured surface tensions), were 1.3 J/m² too high on average, and their differences hardly beat predicting none (1.15 against 1.26 J/m²). The work functions of 41 faces, nearly all of elements, were 0.31 eV off, and 0.11 eV too low on average. Works between other compounds, and the distance, are unchecked. About a fifth of the library was added after this comparison: most of its magnets, ordered alloys and semimetals, every crystal of over 24 atoms, and those with Pr, Nd or a noble gas.", "properties": {"work of separation": {"bar": "missed, with an error in a change of 1.18 J/m², against a bar of 0.45 and 1.44 for predicting no change", "least_change_taken_as_resolved": "1.45 J/m²"}, "contact potential": {"bar": "missed, with an error in a change of 0.41 eV, against a bar of 0.30 and 0.82 for predicting no change", "least_change_taken_as_resolved": "0.45 eV"}}}, "warnings": ["Nothing tests how far the two crystals would react in time, or whether this interface could be grown. Other faces, endings or oxygen contents can give very different values."], "caution": "Some of these results are doubtful; see the notes after them.", "substrate": {"formula": "Pd2Si", "space_group": "P-62m", "lattice_lengths_A": [6.466, 6.466, 3.492], "face": "(10-10)", "cells_in_the_ending": 1, "outer_planes_before_relaxing": "Pd, Si at 0.4 Å, Pd at 0.7 Å, Pd at 1.9 Å", "on_the_relaxed_bare_face": "each element's outermost atom lies at a depth of 0.0 Å for Pd and 0.3 Å for Si", "bare_work_function_eV": 4.8}, "film": {"formula": "TaSi2", "space_group": "P6_422", "lattice_lengths_A": [4.767, 4.767, 6.553], "face": "(10-10)", "cells_in_the_ending": 1, "outer_planes_before_relaxing": "Ta, Si₂ at 0.7 Å, Si at 1.3 Å, Ta₂ at 2.1 Å", "on_the_relaxed_bare_face": "each element's outermost atom lies at a depth of 0.0 Å for Ta and 0.3 Å for Si", "note": "The lattice lengths are the unstrained crystal's, and the bare levels the strained film's.", "bare_work_function_eV": 3.8}, "fit": "3 cells of TaSi₂(10-10) on 4 of Pd₂Si(10-10), with [0001] along [1-210], in 90.3 Å² and 189 atoms; the film is strained by −1.3% and −2.3% in the plane and +0.9% along its normal", "values": {"work_of_separation_J_per_m2": 3.34, "shortest_distance_across_A": 2.26, "contact_potential_eV": -1.0}, "standard_errors": {"work_of_separation_J_per_m2": 0.01, "contact_potential_eV": 0.02, "shortest_distance_across_A": 0.03}, "definitions": {"work_of_separation_J_per_m2": "The energy to part the interface into two relaxed slabs, with the film still strained.", "shortest_distance_across_A": "The shortest distance between an atom of the substrate and one of the film.", "contact_potential_eV": "The film's work function less the substrate's, on the bare faces that join.", "standard_errors": "Rough allowances for tied endings, a field in a slab, charge in r²SCAN's bands or a semimetal's gap on the k-mesh. They aren't statistical, and leave out the method's own error."}, "search": ["the learned potential PET-MAD, with D3's dispersion, relaxed 48 placings of 6 pairs of endings, and has a work of separation of 3.81 J/m² for this one", "Pd₂Si ends, before relaxing and in one cell of its face, in Pd, Si at 0.4 Å, Pd at 0.7 Å, Pd at 1.9 Å", "TaSi₂ ends, before relaxing and in one cell of its face, in Ta, Si₂ at 0.7 Å, Si at 1.3 Å, Ta₂ at 2.1 Å", "TaSi₂ is chiral, and the search may have laid it in either hand"], "other_endings": ["in the same DFT with Pd₂Si ending in Pd, Si at 0.3 Å, Pd at 0.7 Å, Pd₂Si at 2.2 Å, which ranks 0.15 J/m² behind: contact potential −0.96 eV and work of separation 3.31 J/m², with a bare work function of 4.76 eV for Pd₂Si and Si–Pd nearest across (its joined cell's furthest atom, of Si, moved 0.60 Å)", "in the same DFT with Pd₂Si ending in Pd₂Si, Pd at 1.5 Å, Si at 1.9 Å, Pd at 2.2 Å, which ranks 0.32 J/m² behind: contact potential −0.98 eV and work of separation 3.27 J/m², with a bare work function of 4.78 eV for Pd₂Si and Si–Pd nearest across (its joined cell's furthest atom, of Pd, moved 0.85 Å)", "another pair of endings ties with the first, in this ranking or in the potential's alone, so its values could have come first"], "bonding": "shortest distance across 2.26 Å (Si–Pd, the film's atom first); contacts within 1.17 times their covalent radii and 0.7 Å of both atoms' shortest: Si–Pd 13.3 per nm² at 2.26–2.92 Å, Si–Si 4.4 per nm² at 2.48–2.59 Å, Ta–Si 7.8 per nm² at 2.60–2.76 Å, Ta–Pd 8.9 per nm² at 2.70–3.16 Å", "structure": {"cell_A": [[0.0, 6.466, 0.0], [-13.967, 0.0, 0.0], [0.0, 0.0, 40.96]], "symbols": "Pd Pd Si Pd Si Pd Pd Si Pd Pd Pd Si Pd Si Pd Pd Si Pd Pd Pd Si Pd Si Pd Pd Si Pd Pd Pd Si Pd Si Pd Pd Si Pd Pd Pd Si Pd Si Pd Pd Si Pd Pd Pd Si Pd Si Pd Pd Si Pd Pd Pd Si Pd Si Pd Pd Si Pd Pd Pd Si Pd Si Pd Pd Si Pd Pd Pd Si Pd Si Pd Pd Si Pd Pd Pd Si Pd Si Pd Pd Si Pd Pd Pd Si Pd Si Pd Pd Si Pd Pd Pd Si Pd Si Pd Pd Si Pd Si Si Si Ta Ta Si Si Si Ta Si Si Si Ta Ta Si Si Si Ta Si Si Si Ta Ta Si Si Si Ta Si Si Si Ta Ta Si Si Si Ta Si Si Si Ta Ta Si Si Si Ta Si Si Si Ta Ta Si Si Si Ta Si Si Si Ta Ta Si Si Si Ta Si Si Si Ta Ta Si Si Si Ta Si Si Si Ta Ta Si Si Si Ta", "substrate_atoms": 108, "positions_from_the_learned_potential_A": [[-10.47, 5.9, 6.92], [-8.73, 1.71, 6.6], [-10.47, 3.35, 6.66], [-8.73, 4.13, 8.1], [-8.73, 0.09, 8.43], [-10.48, 2.02, 8.85], [-10.48, 5.16, 10.03], [-8.73, 3.24, 10.35], [-8.73, 0.84, 10.7], [-10.48, 2.54, 12.19], [-8.73, 4.75, 12.19], [-10.48, 0.0, 12.19], [-8.73, 0.86, 13.68], [-8.73, 3.23, 14.06], [-10.48, 5.19, 14.4], [-10.48, 1.96, 15.59], [-8.73, 6.47, 15.93], [-8.73, 4.09, 16.31], [-10.45, 5.74, 17.84], [-8.71, 1.56, 17.74], [-10.46, 3.32, 17.8], [-8.39, 4.18, 19.22], [-8.73, 0.11, 19.62], [-10.25, 2.23, 19.91], [-10.32, 5.13, 20.69], [-8.74, 3.39, 21.52], [-9.59, 0.91, 22.14], [-6.98, 5.9, 6.92], [-5.24, 1.71, 6.6], [-6.98, 3.35, 6.66], [-5.24, 4.13, 8.1], [-5.24, 0.09, 8.43], [-6.98, 2.02, 8.85], [-6.98, 5.16, 10.03], [-5.23, 3.24, 10.35], [-5.24, 0.84, 10.7], [-6.98, 2.54, 12.19], [-5.24, 4.75, 12.19], [-6.98, 0.0, 12.19], [-5.24, 0.86, 13.68], [-5.24, 3.23, 14.06], [-6.98, 5.19, 14.4], [-6.98, 1.96, 15.59], [-5.24, 6.47, 15.93], [-5.24, 4.09, 16.31], [-6.9, 5.84, 17.67], [-5.25, 1.55, 17.81], [-6.91, 3.22, 17.76], [-5.39, 4.12, 19.61], [-5.42, 0.04, 19.77], [-7.12, 1.86, 20.11], [-7.29, 5.81, 21.47], [-4.16, 3.32, 21.59], [-5.19, 1.11, 22.03], [-3.49, 5.9, 6.92], [-1.75, 1.71, 6.6], [-3.49, 3.35, 6.66], [-1.75, 4.13, 8.1], [-1.74, 0.09, 8.43], [-3.49, 2.02, 8.85], [-3.49, 5.16, 10.03], [-1.74, 3.24, 10.35], [-1.75, 0.84, 10.7], [-3.49, 2.54, 12.19], [-1.75, 4.75, 12.19], [-3.49, 0.0, 12.19], [-1.75, 0.86, 13.68], [-1.75, 3.23, 14.06], [-3.49, 5.19, 14.4], [-3.49, 1.96, 15.59], [-1.75, 6.47, 15.93], [-1.75, 4.09, 16.31], [-3.6, 5.72, 17.86], [-1.85, 1.52, 17.7], [-3.57, 3.26, 17.86], [-1.83, 3.89, 19.36], [-1.93, 6.39, 19.5], [-3.53, 1.73, 19.92], [-3.44, 5.59, 21.19], [-13.85, 3.21, 21.54], [-1.59, 1.17, 22.01], [-13.97, 5.9, 6.92], [-12.22, 1.71, 6.6], [-13.97, 3.35, 6.66], [-12.22, 4.13, 8.1], [-12.22, 0.09, 8.43], [-0.0, 2.02, 8.85], [-13.97, 5.16, 10.03], [-12.22, 3.24, 10.35], [-12.22, 0.84, 10.7], [0.0, 2.54, 12.19], [-12.22, 4.75, 12.19], [0.0, 0.0, 12.19], [-12.22, 0.86, 13.68], [-12.22, 3.23, 14.06], [0.0, 5.19, 14.4], [0.0, 1.96, 15.59], [-12.22, 6.47, 15.93], [-12.22, 4.09, 16.31], [-0.03, 5.74, 17.82], [-12.12, 1.51, 17.79], [-0.04, 3.17, 17.76], [-12.48, 3.89, 19.46], [-12.24, 6.26, 19.56], [-0.07, 1.56, 19.75], [-0.36, 5.45, 20.95], [-12.1, 1.64, 21.18], [-12.16, 6.02, 22.26], [-0.57, 5.5, 34.35], [-12.58, 1.64, 34.36], [-1.92, 3.57, 33.88], [-12.32, 5.75, 33.13], [-0.82, 1.39, 33.13], [-13.55, 3.57, 32.53], [-12.48, 1.41, 31.71], [-0.67, 5.73, 31.71], [-11.23, 3.57, 31.07], [-12.43, 5.71, 30.42], [-0.72, 1.43, 30.42], [-13.56, 3.57, 29.79], [-0.75, 5.74, 29.02], [-12.39, 1.4, 29.02], [-11.22, 3.57, 28.29], [-0.81, 1.43, 27.62], [-12.33, 5.72, 27.64], [-13.56, 3.58, 26.97], [-0.79, 5.76, 26.31], [-12.34, 1.4, 26.36], [-1.93, 3.62, 25.68], [-12.39, 5.68, 25.01], [-0.79, 1.47, 24.94], [-13.56, 3.6, 24.05], [-12.44, 1.42, 23.74], [-0.55, 5.86, 23.41], [-11.18, 3.39, 22.82], [-5.22, 5.5, 34.35], [-3.27, 1.64, 34.36], [-6.57, 3.57, 33.88], [-3.01, 5.75, 33.13], [-5.48, 1.39, 33.13], [-4.24, 3.57, 32.53], [-3.17, 1.41, 31.71], [-5.32, 5.73, 31.71], [-1.92, 3.57, 31.07], [-3.12, 5.71, 30.42], [-5.37, 1.43, 30.42], [-4.25, 3.57, 29.79], [-5.41, 5.74, 29.02], [-3.08, 1.4, 29.02], [-1.92, 3.58, 28.28], [-5.46, 1.42, 27.62], [-3.02, 5.75, 27.59], [-4.25, 3.6, 26.98], [-5.46, 5.73, 26.3], [-3.04, 1.45, 26.31], [-6.58, 3.57, 25.66], [-3.03, 5.79, 24.86], [-5.41, 1.42, 24.94], [-4.28, 3.66, 24.18], [-3.25, 1.62, 23.54], [-5.45, 5.71, 23.5], [-1.96, 3.79, 22.95], [-9.88, 5.5, 34.35], [-7.92, 1.64, 34.36], [-11.23, 3.57, 33.88], [-7.67, 5.75, 33.13], [-10.13, 1.39, 33.13], [-8.9, 3.57, 32.53], [-7.82, 1.41, 31.71], [-9.98, 5.73, 31.71], [-6.57, 3.57, 31.07], [-7.77, 5.71, 30.42], [-10.03, 1.43, 30.42], [-8.9, 3.57, 29.79], [-10.06, 5.74, 29.02], [-7.74, 1.4, 29.02], [-6.57, 3.57, 28.28], [-10.11, 1.41, 27.62], [-7.69, 5.73, 27.6], [-8.89, 3.55, 26.97], [-10.11, 5.71, 26.32], [-7.68, 1.41, 26.28], [-11.21, 3.54, 25.67], [-7.74, 5.72, 24.9], [-10.05, 1.41, 24.95], [-8.82, 3.49, 24.04], [-7.54, 1.26, 23.29], [-10.1, 5.56, 23.63], [-6.5, 3.51, 22.85]], "relaxed_positions_A": [[-10.47, 5.9, 6.92], [-8.73, 1.71, 6.6], [-10.47, 3.35, 6.66], [-8.73, 4.13, 8.1], [-8.73, 0.09, 8.43], [-10.48, 2.02, 8.85], [-10.48, 5.16, 10.03], [-8.73, 3.24, 10.35], [-8.73, 0.84, 10.7], [-10.48, 2.54, 12.19], [-8.73, 4.75, 12.19], [-10.48, 0.0, 12.19], [-8.73, 0.86, 13.68], [-8.73, 3.23, 14.06], [-10.48, 5.19, 14.4], [-10.48, 1.96, 15.59], [-8.73, 6.47, 15.93], [-8.73, 4.09, 16.31], [-10.44, 5.75, 17.76], [-8.69, 1.54, 17.77], [-10.43, 3.24, 17.8], [-8.6, 4.1, 19.26], [-8.59, 0.06, 19.63], [-10.28, 1.96, 20.06], [-10.37, 5.44, 20.8], [-8.67, 3.41, 21.54], [-8.93, 0.82, 22.23], [-6.98, 5.9, 6.92], [-5.24, 1.71, 6.6], [-6.98, 3.35, 6.66], [-5.24, 4.13, 8.1], [-5.24, 0.09, 8.43], [-6.98, 2.02, 8.85], [-6.98, 5.16, 10.03], [-5.23, 3.24, 10.35], [-5.24, 0.84, 10.7], [-6.98, 2.54, 12.19], [-5.24, 4.75, 12.19], [-6.98, 0.0, 12.19], [-5.24, 0.86, 13.68], [-5.24, 3.23, 14.06], [-6.98, 5.19, 14.4], [-6.98, 1.96, 15.59], [-5.24, 6.47, 15.93], [-5.24, 4.09, 16.31], [-6.94, 5.77, 17.75], [-5.27, 1.54, 17.81], [-6.94, 3.24, 17.8], [-5.23, 4.05, 19.45], [-5.32, 0.05, 19.69], [-7.08, 1.9, 20.13], [-6.96, 5.61, 21.17], [-4.11, 3.3, 21.64], [-5.25, 1.17, 22.11], [-3.49, 5.9, 6.92], [-1.75, 1.71, 6.6], [-3.49, 3.35, 6.66], [-1.75, 4.13, 8.1], [-1.74, 0.09, 8.43], [-3.49, 2.02, 8.85], [-3.49, 5.16, 10.03], [-1.74, 3.24, 10.35], [-1.75, 0.84, 10.7], [-3.49, 2.54, 12.19], [-1.75, 4.75, 12.19], [-3.49, 0.0, 12.19], [-1.75, 0.86, 13.68], [-1.75, 3.23, 14.06], [-3.49, 5.19, 14.4], [-3.49, 1.96, 15.59], [-1.75, 6.47, 15.93], [-1.75, 4.09, 16.31], [-3.53, 5.76, 17.77], [-1.78, 1.53, 17.76], [-3.53, 3.23, 17.81], [-1.93, 3.99, 19.39], [-1.99, 6.43, 19.61], [-3.52, 1.74, 19.96], [-3.64, 5.57, 21.24], [-13.47, 3.5, 21.6], [-1.6, 0.78, 22.14], [-13.97, 5.9, 6.92], [-12.22, 1.71, 6.6], [-13.97, 3.35, 6.66], [-12.22, 4.13, 8.1], [-12.22, 0.09, 8.43], [-0.0, 2.02, 8.85], [-13.97, 5.16, 10.03], [-12.22, 3.24, 10.35], [-12.22, 0.84, 10.7], [0.0, 2.54, 12.19], [-12.22, 4.75, 12.19], [0.0, 0.0, 12.19], [-12.22, 0.86, 13.68], [-12.22, 3.23, 14.06], [0.0, 5.19, 14.4], [0.0, 1.96, 15.59], [-12.22, 6.47, 15.93], [-12.22, 4.09, 16.31], [-0.02, 5.75, 17.73], [-12.2, 1.55, 17.77], [-0.06, 3.25, 17.83], [-12.21, 3.93, 19.35], [-12.15, 6.36, 19.41], [-0.1, 1.82, 19.96], [-0.09, 5.56, 20.59], [-12.15, 1.47, 21.34], [-12.35, 5.83, 22.46], [-0.42, 5.53, 34.52], [-12.43, 1.67, 34.53], [-1.77, 3.6, 34.05], [-12.17, 5.78, 33.3], [-0.67, 1.42, 33.3], [-13.4, 3.6, 32.7], [-12.33, 1.45, 31.87], [-0.52, 5.76, 31.87], [-11.08, 3.6, 31.24], [-12.28, 5.74, 30.59], [-0.56, 1.46, 30.59], [-13.41, 3.6, 29.96], [-0.6, 5.77, 29.19], [-12.24, 1.43, 29.19], [-11.07, 3.59, 28.41], [-0.66, 1.44, 27.75], [-12.19, 5.74, 27.79], [-13.41, 3.59, 27.09], [-0.66, 5.75, 26.44], [-12.18, 1.43, 26.46], [-1.78, 3.63, 25.74], [-12.29, 5.68, 25.15], [-0.62, 1.46, 25.04], [-13.39, 3.55, 24.11], [-12.19, 1.38, 23.82], [-0.56, 5.73, 23.65], [-11.0, 3.34, 22.81], [-5.07, 5.53, 34.52], [-3.12, 1.67, 34.53], [-6.42, 3.6, 34.05], [-2.86, 5.78, 33.3], [-5.33, 1.42, 33.3], [-4.09, 3.6, 32.7], [-3.01, 1.45, 31.87], [-5.17, 5.76, 31.87], [-1.77, 3.6, 31.24], [-2.97, 5.74, 30.59], [-5.22, 1.46, 30.59], [-4.09, 3.6, 29.96], [-5.26, 5.77, 29.19], [-2.93, 1.43, 29.19], [-1.77, 3.61, 28.4], [-5.3, 1.46, 27.77], [-2.88, 5.78, 27.73], [-4.1, 3.62, 27.1], [-5.31, 5.78, 26.42], [-2.87, 1.48, 26.44], [-6.43, 3.64, 25.78], [-2.91, 5.82, 24.97], [-5.21, 1.5, 25.07], [-4.11, 3.72, 24.2], [-3.12, 1.65, 23.59], [-5.31, 5.79, 23.62], [-1.76, 3.68, 22.87], [-9.73, 5.53, 34.52], [-7.77, 1.67, 34.53], [-11.08, 3.6, 34.05], [-7.52, 5.78, 33.3], [-9.98, 1.42, 33.3], [-8.75, 3.6, 32.7], [-7.67, 1.45, 31.87], [-9.83, 5.76, 31.87], [-6.42, 3.6, 31.24], [-7.62, 5.74, 30.59], [-9.88, 1.46, 30.59], [-8.75, 3.6, 29.96], [-9.91, 5.77, 29.19], [-7.59, 1.43, 29.19], [-6.43, 3.61, 28.42], [-9.96, 1.43, 27.74], [-7.54, 5.77, 27.74], [-8.74, 3.6, 27.09], [-9.99, 5.73, 26.43], [-7.52, 1.46, 26.44], [-11.06, 3.55, 25.77], [-7.65, 5.76, 25.01], [-9.86, 1.43, 25.03], [-8.73, 3.6, 24.12], [-7.38, 1.53, 23.71], [-10.06, 5.64, 23.55], [-6.39, 3.64, 22.94]], "largest_force_eV_per_A": 0.073}, "notes_on_the_results": {"warnings": ["The joined cell has rearranged, moving an atom of Si in Pd₂Si by 2.3 Å, and another search could end elsewhere.", "The crystals have begun to react or mix, and the values include that. These atoms have lost at least half of their shortest bonds to their own crystal, and are bonded to the other: 1 Pd of Pd₂Si (from Si to Si).", "Alone, the slab of Pd₂Si has rearranged, moving an atom of Si by 1.8 Å, much as in the joined cell. Its bare levels are that slab's, and the work is measured against it."]}, "run_times": ["structure search with the learned potential PET-MAD and D3 (189 atoms): 471 s on 16 vCPUs (AMD EPYC).", "r²SCAN+rVV10 relaxation of a slab in our DFT code, 8 runs (81 to 189 atoms): 85 to 3,242 s each on 16 vCPUs (AMD EPYC, Intel Xeon).", "r²SCAN+rVV10 single point of a slab in our DFT code, 7 runs (81 to 189 atoms): 51 to 458 s each on 16 vCPUs (AMD EPYC)."]}